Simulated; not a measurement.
{"formula": "BaFe2AsN2", "space_group": "P2_1/m", "property": "electric field gradients and quadrupole couplings", "method": {"name": "r²SCAN", "program": "dft", "known_error": "In our tests on 74 crystals, none a known magnet or with a U, 83 quadrupole couplings lay typically 10% from the measured ones, but small ones can be far off, and in four salts with nearly degenerate d orbitals Fe's Mössbauer splittings were mostly 1.6 to 3 times too large."}, "notes": ["The gradients are for atoms at rest. Vzz is the tensor's principal value of largest size. A coupling is the size of eQVzz/h, for the isotope's tabulated quadrupole moment Q (Stone, IAEA, INDC(NDS)-0833, 2021). A site's number counts its element's sites in the structure's order.", "The gradients are those of the magnetic state, whose order, uneven filling of the orbitals or slight distortion can give a site a gradient or an asymmetry that the structure's symmetry forbids. Where it makes a site's atoms differ, the largest is given. An NQR line leaves out the hyperfine field of that order, which would split it.", "The remaining notes are on the crystal's structure and ground state.", "r²SCAN can give a metal moments that are too large, or that the real one lacks, and can choose the wrong order."], "caution": "Some of these results are doubtful; see the notes after them.", "structure": {"cell": {"a": 6.422, "b": 4.931, "c": 7.344, "beta": 110.5}, "sites": [["Ba", "2e", 0.1797, 0.25, 0.3493], ["Fe", "4f", 0.3608, 0.5001, 0.8096], ["As", "2e", 0.7016, 0.25, 0.9332], ["N", "2e", 0.1565, 0.25, 0.722], ["N", "2e", 0.6182, 0.25, 0.3533]], "relaxed_in": "r²SCAN", "starting_structure": "a calculated one from the Alexandria database"}, "values": {"sites": {"Ba": {"Vzz_1e21_V_per_m2": -5.48, "asymmetry": 0.73, "isotope": "137Ba", "quadrupole_coupling_size_MHz": 31.3, "highest_NQR_line_MHz": 17.0}, "Fe": {"Vzz_1e21_V_per_m2": -4.99, "asymmetry": 0.12}, "As": {"Vzz_1e21_V_per_m2": -8.73, "asymmetry": 0.19, "Vzz_axis": "at 51° to its shortest bond (to Fe)", "isotope": "75As", "quadrupole_coupling_size_MHz": 65.7, "highest_NQR_line_MHz": 33.0}, "N1": {"Vzz_1e21_V_per_m2": 1.79, "asymmetry": 0.76, "isotope": "14N", "quadrupole_coupling_size_MHz": 0.883, "highest_NQR_line_MHz": 0.831}, "N2": {"Vzz_1e21_V_per_m2": 1.71, "asymmetry": 0.72, "isotope": "14N", "quadrupole_coupling_size_MHz": 0.846, "highest_NQR_line_MHz": 0.786}}}, "ground_state": {"method": "r²SCAN", "program": "dft", "energy_above_hull_meV_per_atom": 72, "magnetic_order": "antiferromagnetic"}, "notes_on_the_results": {"notes": ["By Löwdin's projections, As's p orbital along the axis of Vzz holds 1.35 electrons, and the two across it 1.23 each on average. These counts move charge from anions to cations, so they compare only between sites with like neighbours, and to about 0.03 electron. In our tests an imbalance of under 0.2 electron followed the gradient poorly.", "At Ba, Fe, N1 and N2, a coarser mesh of k-points may change the gradient by up to a quarter, or by 0.04 × 10²¹ V/m² where it is small.", "The remaining notes are on the crystal's structure and ground state.", "Without a U, r²SCAN may turn an insulating nitride with moments into a metal: in our tests HSE06 opened a gap of over 0.3 eV in 12 of 40 such metals."]}, "run_times": {"this_property": ["r²SCAN single point with electric field gradients, 2 runs (24 atoms, spin-polarised): 89 s (210 k-points) and 2.1 min (432 k-points) on 16 vCPUs (AMD EPYC).", "r²SCAN single point (24 atoms, 240 k-points, spin-polarised): 2.2 min on 16 vCPUs (AMD EPYC).", "Together these used 93 vCPU-minutes."]}}